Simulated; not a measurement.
{"formula": "Sc8Fe2Pt", "space_group": "C2/m", "property": "electric field gradients and quadrupole couplings", "method": {"name": "r²SCAN", "program": "dft", "known_error": "These runs use the DFT code's usual PAW data, as the ground state did."}, "notes": ["The gradients are for atoms at rest. Vzz is the tensor's principal value of largest size. A coupling is the size of eQVzz/h, for the isotope's tabulated quadrupole moment Q (Stone, IAEA, INDC(NDS)-0833, 2021). A site's number counts its element's sites in the structure's order.", "Spin–orbit coupling is left out, which can move the gradients at and beside Pt. In our tests it moved some heavy elements' by next to nothing, and Bi's in Bi₂Se₃ by over half.", "We haven't compared a gradient at Pt with measurement, so the known error doesn't cover it.", "The gradients are those of the magnetic state, whose order, uneven filling of the orbitals or slight distortion can give a site a gradient or an asymmetry that the structure's symmetry forbids. Where it makes a site's atoms differ, the largest is given. An NQR line leaves out the hyperfine field of that order, which would split it.", "The remaining notes are on the crystal's structure and ground state.", "r²SCAN puts the magnetic metals Cr, Fe and Co too low in energy beside many of their compounds, so one that has been made can seem unstable, most of all where that element is among its competing phases.", "r²SCAN can give a metal moments that are too large, or that the real one lacks, and can choose the wrong order."], "caution": "Some of these results are doubtful; see the notes after them.", "structure": {"cell": {"a": 7.98, "b": 11.799, "c": 5.044, "beta": 106.81}, "sites": [["Sc", "4g", 0, 0.2236, 0], ["Sc", "4i", 0.3675, 0, 0.1856], ["Sc", "8j", 0.1995, 0.1309, 0.595], ["Fe", "4h", 0, 0.3143, 0.5], ["Pt", "2a", 0, 0, 0]], "relaxed_in": "r²SCAN", "starting_structure": "a calculated one from the Alexandria database"}, "values": {"sites": {"Sc1": {"Vzz_1e21_V_per_m2": 3.63, "asymmetry": 0.62, "isotope": "45Sc", "quadrupole_coupling_size_MHz": 19.3, "highest_NQR_line_MHz": 3.97}, "Sc2": {"Vzz_1e21_V_per_m2": 3.71, "asymmetry": 0.79, "isotope": "45Sc", "quadrupole_coupling_size_MHz": 19.7, "highest_NQR_line_MHz": 3.95}, "Sc3": {"Vzz_1e21_V_per_m2": 2.83, "asymmetry": 0.96, "isotope": "45Sc", "quadrupole_coupling_size_MHz": 15.0, "highest_NQR_line_MHz": 2.9}, "Fe": {"Vzz_1e21_V_per_m2": 1.24, "asymmetry": 0.43}, "Pt": {"Vzz_1e21_V_per_m2": 43.5, "asymmetry": 0.44, "Vzz_axis": "along b (towards a neighbouring Sc)"}}}, "ground_state": {"method": "r²SCAN", "program": "dft", "energy_above_hull_meV_per_atom": 167, "magnetic_order": "antiferromagnetic"}, "notes_on_the_results": {"notes": ["By Löwdin's projections in the DFT code, Pt's d orbitals hold 9.01 electrons, and dxy + dx²−y² − (dxz + dyz)/2 − dz² is +0.02, with z along the axis of Vzz. These counts move charge from anions to cations, so they compare only between sites with like neighbours, and to about 0.03 electron. A positive imbalance makes Vzz more positive, but uneven p orbitals, which aren't counted, often outweigh it.", "The gradient at Pt is what is left of large parts that cancel.", "At Sc1, Sc2, Sc3 and Fe, a coarser mesh of k-points may change the gradient by up to a quarter, or by 0.04 × 10²¹ V/m² where it is small.", "Where the asymmetry is near 1, Vzz's sign and axis say little."]}, "run_times": {"this_property": ["r²SCAN single point with electric field gradients (22 atoms, 486 k-points, spin-polarised): 10 min on 16 vCPUs (Intel Xeon).", "r²SCAN single point with electric field gradients on a coarser k-mesh as a check (22 atoms, 245 k-points, spin-polarised): 4.2 min on 16 vCPUs (Intel Xeon).", "r²SCAN single point (22 atoms, 245 k-points, spin-polarised): 3.0 min on 16 vCPUs (AMD EPYC).", "Together these used 4.7 vCPU-hours."]}}